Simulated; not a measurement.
{"formula": "VCrAlC", "space_group": "P-3m1", "property": "relaxed structure and formation energy", "method": {"name": "r²SCAN", "program": "dft", "known_error": "On magnetic metals in our tests, it missed measured formation enthalpies by 0.08 eV per atom and volumes by 2% on average. Its competing phases and elements may have used one too. Put on one zero, their energies agreed within 0.13 meV per atom in nine of ten, but about one magnetic run in fifty ended in another state."}, "notes": ["A learned potential took the relaxation's first steps, and DFT finished it. No distortion of lower symmetry was looked for, except any that an order of spins or orbitals brings, so the crystal may be unstable against one.", "The hull is built from a list of measured and predicted phases of these elements, in the same method. Most of those were relaxed by a learned potential and then loosely by DFT, which in a few left the potential's cell as it was.", "In our tests the cohesive energies of 22 transition metals missed by 0.4 eV per atom on average, and a compound carries its elements' errors in proportion.", "The states at the Fermi level are averaged over about 0.1 eV.", "A label such as C1 counts that element's sites, in the structure's order.", "The formation energy is relative to bcc V, antiferromagnetic bcc Cr, fcc Al and graphite.", "Our list of phases has no other structure of this formula, so none was compared.", "The relaxed crystal is itself among the listed phases, one from the Materials Project.", "r²SCAN puts the magnetic metals Cr, Fe and Co too low in energy beside many of their compounds, so one that has been made can seem unstable, most of all where that element is among its competing phases. In our tests, the formation energies of CoSb, Co₂P, Zr₂Co, HfCo₂, FeGe, FeSi and Cr₃Si lay about 0.1 to 0.2 eV per atom above measured ones, but those of Pt's alloys with Cr or Fe (CrPt₃, FePt, FePt₃ and Fe₃Pt) lay about as far below.", "r²SCAN can give a metal moments that are too large, or that the real one lacks, and can choose the wrong order."], "caution": "Some of these results are doubtful; see the notes after them.", "values": {"formation_energy_eV_per_atom": -0.346, "energy_above_hull_meV_per_atom": 75, "cohesive_energy_eV_per_atom": 5.19, "band_gap_eV": 0.0, "states_at_fermi_level_per_eV_per_atom": 0.66, "unenhanced_sommerfeld_coefficient_mJ_per_K2_per_mol_of_atoms": 1.56, "density_g_per_cm3": 5.08, "volume_Å3_per_atom": 11.59, "magnetic_order": "antiferromagnetic", "kind_of_order_is_decided_in_this_method": true, "net_moment_μB_per_formula_unit": 0.0, "dimensions_of_bonding": 3, "is_polar": false, "nearest_neighbours_Å": {"Cr–C": 1.98, "V–C": 2.01, "Cr–Al": 2.69}, "neighbours": {"V": "3 C at 2.01 Å, 3 Al at 2.73 Å and 9 V (3 at 2.81 and 6 at 2.87 Å)", "Cr": "3 C at 1.98 Å, 3 Al at 2.69 Å and 9 Cr (3 at 2.74 and 6 at 2.87 Å)", "Al": "3 Cr at 2.69 Å, 3 V at 2.73 Å and 6 Al at 2.87 Å [anticuboctahedron]", "C1": "6 V at 2.01 Å [CV₆ octahedron]", "C2": "6 Cr at 1.98 Å [CCr₆ octahedron]"}, "lowest_mixture_of_other_formulas": [{"formula": "V6C5", "space_group": "P3_112", "share_of_atoms": 0.418, "formation_energy_eV_per_atom": -0.662, "structure_is_from": "the Materials Project"}, {"formula": "CrAl", "space_group": "Pm-3m", "share_of_atoms": 0.413, "formation_energy_eV_per_atom": -0.232, "structure_is_by_analogy": true}, {"formula": "VCr2AlC2", "space_group": "P6_3/mmc", "share_of_atoms": 0.13, "formation_energy_eV_per_atom": -0.304, "structure_is_from": "our own calculations"}, {"formula": "Al4C3", "space_group": "R-3m", "share_of_atoms": 0.038, "formation_energy_eV_per_atom": -0.22, "structure_is_from": "the Materials Project"}], "energy_above_that_mixture_meV_per_atom": 75}, "structure": {"cell": {"a": 2.867, "c": 13.026}, "sites": [["V", "2d", "1/3", "2/3", 0.0871], ["Cr", "2d", "1/3", "2/3", 0.4162], ["Al", "2d", "1/3", "2/3", 0.7464], ["C", "1a", 0, 0, 0], ["C", "1b", 0, 0, 0.5]], "relaxed_in": "r²SCAN", "before_relaxation": {"source": "a calculated one from the Materials Project", "space_group": "P-3m1", "cell": {"a": 2.881, "c": 12.87}, "sites": [["V", "2d", "1/3", "2/3", 0.0876], ["Cr", "2d", "1/3", "2/3", 0.4175], ["Al", "2d", "1/3", "2/3", 0.7433], ["C", "1a", 0, 0, 0], ["C", "1b", 0, 0, 0.5]]}}, "notes_on_the_results": {"notes": ["Through its 3 C, V shares edges with 3 V, and corners with 9 V (V–C–V 91 to 180°). Through its 3 C, Cr shares edges with 3 Cr, and corners with 9 Cr (Cr–C–Cr 93 to 180°). That count leaves out Al.", "In its magnetic order, a distortion strains the crystal by up to 0.4% and shifts atoms by up to 0.03 Å, which is averaged out in the structure that is given."]}, "run_times": {"relaxation_and_ground_state": ["The learned potential PET-OMat, first guess at the structure, which DFT may not use (8 atoms): 11 s on 4 vCPUs (AMD EPYC).", "r²SCAN single point, 12 runs (8 atoms): from 9 s (576 k-points, light settings) to 25 s (768 k-points, spin-polarised, light settings) on 4 vCPUs, summing to 3.3 min.", "r²SCAN single point, 15 runs: from 10 s (16 atoms, 338 k-points, spin-polarised, light settings) to 38 s (32 atoms, 192 k-points, spin-polarised, light settings) on 16 vCPUs (AMD EPYC), summing to 5.8 min.", "r²SCAN relaxation, 4 runs (spin-polarised): from 10 s (8 atoms, 441 k-points, 6 steps) to 28 s (8 atoms, 441 k-points, 19 steps) on 16 vCPUs (AMD EPYC), summing to 78 s.", "r²SCAN relaxation (8 atoms, 441 k-points, spin-polarised, 6 steps): 29 s on 4 vCPUs (Intel Xeon Platinum 8375C).", "r²SCAN single point with band energies (16 atoms, 480 k-points, bands at 362 k-points, spin-polarised): 45 s on 16 vCPUs (AMD EPYC).", "Together these used 2.3 vCPU-hours."]}}